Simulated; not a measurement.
{"formula": "Ag2CuF5", "space_group": "Pbam", "property": "plasma frequency and Fermi velocity", "method": {"name": "r²SCAN+U (U = 3 eV on Cu)", "program": "The DFT code and BoltzTraP2 26.3.1", "known_error": "In our tests on 28 metals, its plasma frequencies missed the measured ones by 13% in the median and were mostly too high, most of all in the magnets Fe and FeSn, at 1.7 and 2.6 times the measured."}, "notes": ["BoltzTraP2 interpolated the bands from 1210 irreducible k-points. The sums over the Fermi surface are at 300 K, without spin–orbit coupling. The plasma frequency is Drude's, unscreened. All electrons are taken to have one mean free path λ, which isn't calculated. Correlations that make electrons heavier are left out.", "These figures depend on the U, and this method can leave a real Mott insulator metallic.", "These are the figures of the magnetic order that is given, and can change much with that order.", "The remaining notes are on the crystal's structure and ground state.", "r²SCAN+U can choose the wrong magnetic order, or give one to a crystal that really has none."], "caution": "The crystal's structure or ground state is in some doubt; see the notes after the results.", "values": {"plasma_frequency_eV": 0.89, "rms_fermi_velocity_1e5_m_per_s": 0.98, "resistivity_times_mean_free_path_1e-16_ohm_m2": 71.7, "lowest_plasma_frequency_eV": 0.58, "highest_plasma_frequency_eV": 1.27, "resistivity_times_mean_free_path_along_best_axis_1e-16_ohm_m2": 38.2, "resistivity_times_mean_free_path_along_worst_axis_1e-16_ohm_m2": 134, "spin_polarisation_of_current_percent": -100}, "structure": {"cell": {"a": 6.45, "b": 9.27, "c": 3.245}, "sites": [["Ag", "4g", 0.0222, 0.3283, 0], ["Cu", "2b", 0, 0, 0.5], ["F", "2d", 0, 0.5, 0.5], ["F", "4g", 0.1626, 0.0837, 0], ["F", "4h", 0.1478, 0.8225, 0.5]], "relaxed_in": "r²SCAN+U (U = 3 eV on Cu)", "starting_structure": "a calculated one from the Alexandria database"}, "ground_state": {"method": "r²SCAN+U", "program": "dft", "energy_above_hull_meV_per_atom": 42, "magnetic_order": "ferromagnetic"}, "notes_on_the_results": {"notes": ["The plasma frequency is 1.27 eV along c, 0.63 along b and 0.58 along a, with a root mean square of 0.89.", "The resistivity times λ is 38.2 × 10⁻¹⁶ Ω m² along c, 122 along b and 134 along a, with a harmonic mean of 71.7.", "The mean plasma frequency is 0.00 eV for the majority spin and 0.89 eV for the minority spin, which add in squares. In these sums the two spins have 0.00 and 0.38 states per eV and atom. With one relaxation time, the current's spin polarisation is 100%, in favour of the minority spin.", "The remaining notes are on the crystal's structure and ground state.", "The crystal comes out as a metal with its U, which suits insulators: a U favours moments, and an order of charges or orbitals that would open a gap can be missed."]}, "run_times": {"this_property": ["r²SCAN+U single point with band energies, 11 runs (16 atoms, 480 k-points, spin-polarised): from 35 s (bands at 84 k-points) to 60 s (bands at 320 k-points) on 16 vCPUs (AMD EPYC), summing to 8.1 min.", "BoltzTraP2, band interpolation and Boltzmann transport, 4 runs (16 atoms): from 3 s (9 bands, 84 irreducible k-points) to 9 s (10 bands, 1,210 irreducible k-points) on 4 vCPUs (Intel Xeon), summing to 19 s.", "Together these used 2.2 vCPU-hours."]}}